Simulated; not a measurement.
{"formula": "Ca3Zn3Ga", "space_group": "C2/m", "property": "relaxed structure and formation energy", "method": {"name": "r²SCAN", "program": "dft", "known_error": "On alloys and other crystals with few anions or none in our tests, it missed measured formation enthalpies by 0.05 eV per atom and volumes by 1.5% on average. Its competing phases and elements may have used any of our builds. Put on one zero, their energies agreed within 0.13 meV per atom in nine of ten, but about one magnetic run in fifty ended in another state."}, "notes": ["A learned potential took the relaxation's first steps, and DFT finished it. No distortion of lower symmetry was looked for, except any that an order of spins or orbitals brings, so the crystal may be unstable against one.", "The hull is built from a list of measured and predicted phases of these elements, in the same method. Most of those were relaxed by a learned potential and then loosely by DFT, which in a few left the potential's cell as it was.", "The states at the Fermi level are averaged over about 0.1 eV.", "A label such as Ca1 counts that element's sites, in the structure's order.", "The formation energy is relative to fcc Ca, hcp Zn and α-Ga.", "Our list of phases has no other structure of this formula, so none was compared."], "values": {"formation_energy_eV_per_atom": -0.345, "energy_above_hull_meV_per_atom": 25, "cohesive_energy_eV_per_atom": 2.27, "band_gap_eV": 0.0, "states_at_fermi_level_per_eV_per_atom": 0.57, "unenhanced_sommerfeld_coefficient_mJ_per_K2_per_mol_of_atoms": 1.34, "density_g_per_cm3": 3.84, "volume_Å3_per_atom": 23.88, "magnetic_order": "none", "dimensions_of_bonding": 3, "is_polar": false, "nearest_neighbours_Å": {"Zn–Zn": 2.54, "Zn–Ga": 2.56, "Ca–Zn": 3.07}, "neighbours": {"Ca1": "7 Zn (2 at 3.07, 2 at 3.23 and 3 at 3.29 Å), 4 Ga (2 at 3.13, 1 at 3.17 and 1 at 3.22 Å) and 4 Ca (1 at 3.70, 1 at 3.81 and 2 at 3.86 Å)", "Ca2": "7 Zn at 3.11 to 3.27 Å and 6 Ca at 3.78 to 3.90 Å", "Ca3": "6 Zn at 3.11 to 3.25 Å, 2 Ga at 3.29 Å and 6 Ca (2 at 3.81, 2 at 3.83 and 2 at 3.86 Å)", "Zn1": "3 Ga (2 at 2.56 and 1 at 2.87 Å), 1 Zn at 2.70 Å and 6 Ca (2 at 3.07, 1 at 3.16 and 3 at 3.29 Å)", "Zn2": "2 Zn at 2.54 and 2.57 Å (120° apart) and 7 Ca (2 at 3.11, 1 at 3.20 and 4 at 3.25 Å)", "Zn3": "1 Zn at 2.54 Å, 1 Ga at 2.57 Å (Zn–Zn–Ga 121°) and 7 Ca at 3.11 to 3.27 Å", "Ga": "4 Zn (2 at 2.56, 1 at 2.57 and 1 at 2.87 Å) and 6 Ca at 3.13 to 3.29 Å"}, "shortest_distances_of_other_pairs_Å": {"Ga–Ga": 3.85}, "lowest_mixture_of_other_formulas": [{"formula": "CaZn2", "space_group": "Imma", "share_of_atoms": 0.643, "formation_energy_eV_per_atom": -0.318, "structure_is_from": "the Materials Project"}, {"formula": "Ca8Ga7", "space_group": "P2_13", "share_of_atoms": 0.228, "formation_energy_eV_per_atom": -0.519, "structure_is_by_analogy": true}, {"formula": "Ca28Ga11", "space_group": "Imm2", "share_of_atoms": 0.129, "formation_energy_eV_per_atom": -0.362, "structure_is_from": "the Materials Project"}], "energy_above_that_mixture_meV_per_atom": 25}, "structure": {"cell": {"a": 10.769, "b": 4.42, "c": 14.934, "beta": 109.83}, "sites": [["Ca", "4i", 0.0431, 0, 0.3903], ["Ca", "4i", 0.105, 0, 0.921], ["Ca", "4i", 0.2587, 0, 0.2339], ["Zn", "4i", 0.3674, 0, 0.4591], ["Zn", "4i", 0.4026, 0, 0.9213], ["Zn", "4i", 0.4428, 0, 0.7635], ["Ga", "4i", 0.2493, 0, 0.6052]], "relaxed_in": "r²SCAN", "before_relaxation": {"source": "a calculated one from the Alexandria database", "space_group": "C2/m", "cell": {"a": 10.928, "b": 4.427, "c": 15.025, "beta": 109.7}, "sites": [["Ca", "4i", 0.0386, 0, 0.3886], ["Ca", "4i", 0.1056, 0, 0.9209], ["Ca", "4i", 0.2555, 0, 0.2333], ["Zn", "4i", 0.368, 0, 0.4594], ["Zn", "4i", 0.4001, 0, 0.9215], ["Zn", "4i", 0.4489, 0, 0.7643], ["Ga", "4i", 0.2523, 0, 0.604]]}}, "notes_on_the_results": {"notes": ["The relaxed crystal is itself among the listed phases, one from Alexandria.", "No lower state came from starting with parallel or opposed spins."]}, "run_times": {"relaxation_and_ground_state": ["The learned potential PET-MAD, first guess at the structure, which DFT may not use (14 atoms): 11 s on 4 vCPUs (AMD EPYC).", "r²SCAN single point, 3 runs (14 atoms): from 22 s (120 k-points, light settings) to 56 s (36 k-points, spin-polarised) on 4 vCPUs (AMD EPYC), summing to 1.7 min.", "r²SCAN single point, 10 runs: from 16 s (14 atoms, 120 k-points, spin-polarised, light settings) to 29 s (28 atoms, 60 k-points, spin-polarised, light settings) on 16 vCPUs (AMD EPYC), summing to 3.6 min.", "r²SCAN relaxation, 2 runs (14 atoms): 22 s (144 k-points, 6 steps) and 25 s (288 k-points, 4 steps) on 16 vCPUs (AMD EPYC).", "r²SCAN single point with band energies (14 atoms, 144 k-points, bands at 232 k-points): 31 s on 16 vCPUs (AMD EPYC).", "Together these used 85 vCPU-minutes."]}}